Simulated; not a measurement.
{"formula": "Ta4Pd3Se16", "space_group": "C2/m", "property": "relaxed structure and formation energy", "method": {"name": "r²SCAN+rVV10", "program": "dft", "known_error": "On layered crystals in our tests, it missed measured formation enthalpies by 0.08 eV per atom and volumes by 1.9% on average. Its competing phases and elements may have used any of our builds. Put on one zero, their energies agreed within 0.13 meV per atom in nine of ten, but about one magnetic run in fifty ended in another state."}, "notes": ["A learned potential took the relaxation's first steps, and DFT finished it. No distortion of lower symmetry was looked for, except any that an order of spins or orbitals brings, so the crystal may be unstable against one.", "The values with spin–orbit coupling rest on a further run, with no atom moved. All the others leave it out.", "The hull is built from a list of measured and predicted phases of these elements, in the same method. Most of those were relaxed by a learned potential and then loosely by DFT, which in a few left the potential's cell as it was.", "In our tests the cohesive energies of 22 transition metals missed by 0.4 eV per atom on average, and a compound carries its elements' errors in proportion.", "The states at the Fermi level are averaged over about 0.1 eV.", "A label such as Pd1 counts that element's sites, in the structure's order.", "The formation energy is relative to fcc Pd (ferromagnetic in r²SCAN+rVV10, unlike the real metal; the moments lower that metal by about 10 meV per Pd atom), bcc Ta and trigonal Se.", "Our list of phases has no other structure of this formula, so none was compared."], "structure": {"cell": {"a": 20.111, "b": 3.552, "c": 16.438, "beta": 119.74}, "sites": [["Pd", "2a", 0, 0, 0], ["Pd", "4i", 0.1666, 0, 0.7021], ["Ta", "4i", 0.2856, 0, 0.4149], ["Ta", "4i", 0.4181, 0, 0.1475], ["Se", "4i", 0.0165, 0, 0.2636], ["Se", "4i", 0.1204, 0, 0.9875], ["Se", "4i", 0.1077, 0, 0.5239], ["Se", "4i", 0.1863, 0, 0.8689], ["Se", "4i", 0.2267, 0, 0.2448], ["Se", "4i", 0.3131, 0, 0.5965], ["Se", "4i", 0.4295, 0, 0.3164], ["Se", "4i", 0.4575, 0, 0.8772]], "relaxed_in": "r²SCAN+rVV10", "before_relaxation": {"source": "a guess, made by putting other elements into another crystal's structure, and relaxing or resizing it with learned potentials", "space_group": "C2/m", "cell": {"a": 20.628, "b": 3.587, "c": 16.722, "beta": 116.69}, "sites": [["Pd", "2a", 0, 0, 0], ["Pd", "4i", 0.1637, 0, 0.7017], ["Ta", "4i", 0.2825, 0, 0.4142], ["Ta", "4i", 0.422, 0, 0.1505], ["Se", "4i", 0.0153, 0, 0.2561], ["Se", "4i", 0.1157, 0, 0.9803], ["Se", "4i", 0.1172, 0, 0.5312], ["Se", "4i", 0.1767, 0, 0.8609], ["Se", "4i", 0.2356, 0, 0.2513], ["Se", "4i", 0.3115, 0, 0.5937], ["Se", "4i", 0.428, 0, 0.3139], ["Se", "4i", 0.4616, 0, 0.8832]]}}, "values": {"formation_energy_eV_per_atom": -0.65, "energy_above_hull_meV_per_atom": 10, "cohesive_energy_eV_per_atom": 4.56, "band_gap_eV": 0.0, "states_at_fermi_level_per_eV_per_atom": 0.22, "unenhanced_sommerfeld_coefficient_mJ_per_K2_per_mol_of_atoms": 0.52, "density_g_per_cm3": 7.51, "volume_Å3_per_atom": 22.16, "magnetic_order": "none", "formation_energy_with_spin_orbit_eV_per_atom": -0.648, "band_gap_with_spin_orbit_eV": 0.0, "states_at_fermi_level_with_spin_orbit_per_eV_per_atom": 0.23, "dimensions_of_bonding": 2, "is_polar": false, "nearest_neighbours_Å": {"Ta–Se": 2.44, "Pd–Se": 2.5}, "neighbours": {"Pd1": "6 Se (4 at 2.50 and 2 at 2.53 Å) [PdSe₆ octahedron, angles 84 to 96°]", "Pd2": "6 Se at 2.53 to 2.58 Å and 2 Ta at 3.10 Å [PdSe₆ octahedron, angles 80 to 103°]", "Ta1": "6 Se at 2.44 to 2.75 Å and 2 Pd at 3.10 Å [TaSe₆ octahedron, uneven bonds, angles 79 to 107°]", "Ta2": "8 Se at 2.64 to 2.73 Å", "Se1": "2 Ta at 2.64 Å (85° apart) and 2 Se at 2.91 Å", "Se2 and Se4": "1 Pd at 2.53 to 2.57 Å, 2 Ta at 2.64 to 2.66 Å and 1 Se at 2.85 Å", "Se3": "1 Pd at 2.56 Å and 2 Ta at 2.57 Å", "Se5 and Se8": "1 Ta at 2.44 to 2.73 Å and 2 Pd at 2.50 to 2.58 Å", "Se6": "3 Ta (2 at 2.60 and 1 at 2.75 Å)", "Se7": "2 Pd at 2.53 Å, 1 Ta at 2.67 Å and 2 Se at 2.91 Å"}, "shortest_distances_of_other_pairs_Å": {"Pd–Pd": 3.55, "Ta–Ta": 3.55}, "lowest_mixture_of_other_formulas": [{"formula": "Ta2Pd3Se8", "space_group": "Pbam", "share_of_atoms": 0.565, "formation_energy_eV_per_atom": -0.7, "structure_is_from": "the Materials Project"}, {"formula": "TaSe3", "space_group": "P2_1/m", "share_of_atoms": 0.348, "formation_energy_eV_per_atom": -0.762, "structure_is_from": "the Materials Project"}, {"formula": "Se", "share_of_atoms": 0.087}], "energy_above_that_mixture_meV_per_atom": 10}, "notes_on_the_results": {"notes": ["Through its 6 Se, each Pd shares edges with 2 Pd and 4 Ta. Through its 6 Se, Ta1 shares edges with 2 Pd and 4 Ta. Through its 8 Se, Ta2 shares faces with 2 Ta, and edges with 4 Pd.", "The strongest bonds, judged by their lengths, form layers, and the shortest contact between those is Se–Se at 3.52 Å.", "No lower state came from starting with parallel or opposed spins."]}, "run_times": {"relaxation_and_ground_state": ["The learned potential PET-MAD, first guess at the structure, which DFT may not use (23 atoms): 8 s on 4 vCPUs (AMD EPYC).", "r²SCAN+rVV10 single point, 13 runs: from 12 s (23 atoms, 80 k-points, spin-polarised, light settings) to 98 s (46 atoms, 40 k-points, spin-polarised, light settings) on 16 vCPUs, summing to 8.4 min.", "r²SCAN+rVV10 relaxation, 2 runs (23 atoms): 53 s (90 k-points, 9 steps) and 59 s (225 k-points, 2 steps) on 16 vCPUs (Intel Xeon).", "r²SCAN+rVV10 single point with band energies (23 atoms, 96 k-points, bands at 157 k-points): 2.8 min on 16 vCPUs (Intel Xeon).", "r²SCAN+rVV10 single point with density of states (23 atoms, 45 k-points, 360-point k-mesh for the density of states): 37 s on 16 vCPUs (Intel Xeon).", "r²SCAN+rVV10+SOC single point with density of states (23 atoms, 45 k-points, 360-point k-mesh for the density of states): 4.6 min on 16 vCPUs (Intel Xeon).", "Together these used 4.9 vCPU-hours."]}}